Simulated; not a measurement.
{"material": "monolayer WS₂ on Pb(100)", "family": "contacts to monolayer semiconductors", "design": {"channel": "WS2", "contact": "Pb", "face": "(100)"}, "system": "monolayer WS₂ on Pb(100)", "channel": "WS₂", "contact": "Pb", "contact_structure": "fcc", "contact_face": "(100)", "method": "One unstrained sheet on a slab of the contact, relaxed in r²SCAN+rVV10 by our DFT code, with 0.1 eV of Gaussian smearing, from a structure that the learned potential PET-MAD had chosen and relaxed. The free sheet's HSE06 band edges, with spin–orbit shifts from r²SCAN in VASP, are placed by the electrostatic potential at the sheet's innermost atoms. The values are the cells' weighted mean.", "check_against_measurements": {"summary": "Against published spectra of 18 monolayers on clean conductors (such as those of Bruix et al.), hole barriers were 0.20 eV off (root mean square, and 0.64 at worst), and the change from one channel to another 0.13 eV off, while three monolayer transistors' electron barriers (Xing et al. and Liu et al.) were 0.16 to 0.63 eV under the calculated ones. The change from one contact to another is much less sure: in those spectra it was 0.23 eV off, no better than predicting no change (0.20), and in devices, mostly of thicker flakes that were calculated as one sheet, it was 0.34 eV off against 0.42, a gain that rests on one laboratory's series, with only 5 of 14 large calculated changes measured at half their size or more. One more measured contact gave no result, as its relaxation didn't settle. A later comparison, with one spectrum each of MoSSe, WSSe, PtTe₂, phosphorene, arsenene and PbI₂ (such as that of Sakano et al.), was worse: their hole barriers were 0.38 eV off (0.73 for phosphorene), and a change of channel 0.41 eV, against 0.73 for predicting none. Beyond those, only the dichalcogenides of Mo and W, PtSe₂, InSe and GaSe were compared. The other properties, the metallic compounds and most of the other contacts weren't.", "properties": {"electron barrier": {"bar": "missed, with an error of 0.23 eV in a change of contact in spectra, against 0.20 for predicting no change, though it met the bar in devices and, over all the spectra, for a change of channel", "least_change_taken_as_resolved": "0.45 eV"}, "hole barrier": {"bar": "missed, with an error of 0.23 eV in a change of contact in spectra, against 0.20 for predicting no change, though it met the bar in devices and, over all the spectra, for a change of channel", "least_change_taken_as_resolved": "0.45 eV"}}, "failed": {"a barrier's change between two contacts, against spectra": "an error in a change of 0.23 eV, against a bar of 0.40 and 0.20 for predicting no change, though it beat that against devices"}}, "limits": "This is an ideal, clean and static contact to an undoped sheet, unlike a metal that is evaporated straight onto one. The free sheet's edges are moved rigidly, which leaves out the contact's screening of the gap and the mixing of their states. Barriers read from transistors can be far lower. Only Fe, Co and Ni have spin, and no charge density wave is looked for. The sheet can shift one thin slab's work function by up to about 0.3 eV.", "definitions": "The electron barrier is the sheet's conduction edge less the Fermi level, and the hole barrier the Fermi level less its valence edge. The spacing is between the two facing planes of atoms. The work of separation parts the two without letting either relax.", "free_sheet": {"lattice_A": [3.17, 3.17], "ionisation_energy_eV": 5.89, "electron_affinity_eV": 3.823}, "values": {"electron_barrier_eV": 0.465, "hole_barrier_eV": 1.602, "work_function_of_slab_underside_eV": 3.977, "vacuum_level_change_on_adding_sheet_eV": 0.338, "rigid_work_of_separation_J_per_m2": 0.346, "spacing_between_outer_planes_A": 3.319}, "cells": [{"contact_thickness": "4 planes", "contact_strains": [0.0116, 0.0012], "area_A2": 174.0, "weight": 0.5, "values": {"electron_barrier_eV": 0.48, "hole_barrier_eV": 1.587, "work_function_of_slab_underside_eV": 4.056, "vacuum_level_change_on_adding_sheet_eV": 0.271, "rigid_work_of_separation_J_per_m2": 0.329, "spacing_between_outer_planes_A": 3.354}, "largest_force_eV_per_A": 0.012, "structure_from_learned_potential": {"cell_A": [[-12.678, 0.0, 0.0], [4.754, -13.725, 0.0], [0.0, 0.0, 27.725]], "symbols": ["W", "S", "S", "W", "S", "S", "W", "S", "S", "W", "S", "S", "W", "S", "S", "W", "S", "S", "W", "S", "S", "W", "S", "S", "W", "S", "S", "W", "S", "S", "W", "S", "S", "W", "S", "S", "W", "S", "S", "W", "S", "S", "W", "S", "S", "W", "S", "S", "W", "S", "S", "W", "S", "S", "W", "S", "S", "W", "S", "S", "Pb", "Pb", "Pb", "Pb", "Pb", "Pb", "Pb", "Pb", "Pb", "Pb", "Pb", "Pb", "Pb", "Pb", "Pb", "Pb", "Pb", "Pb", "Pb", "Pb", "Pb", "Pb", "Pb", "Pb", "Pb", "Pb", "Pb", "Pb", "Pb", "Pb", "Pb", "Pb", "Pb", "Pb", "Pb", "Pb", "Pb", "Pb", "Pb", "Pb", "Pb", "Pb", "Pb", "Pb", "Pb", "Pb", "Pb", "Pb", "Pb", "Pb", "Pb", "Pb", "Pb", "Pb", "Pb", "Pb"], "positions_A": [[-6.972, -11.53, 19.158], [-6.966, -9.695, 20.716], [-6.974, -9.705, 17.596], [-8.556, -8.784, 19.154], [-8.552, -6.953, 20.717], [-8.557, -6.957, 17.594], [-10.14, -6.038, 19.156], [-10.139, -4.209, 20.721], [-10.141, -4.209, 17.597], [-11.725, -3.292, 19.16], [-11.726, -1.463, 20.725], [-11.725, -1.464, 17.6], [-3.8, -11.527, 19.143], [-3.799, -9.695, 20.703], [-3.803, -9.698, 17.575], [-5.386, -8.782, 19.142], [-5.382, -6.951, 20.705], [-5.388, -6.952, 17.579], [-6.971, -6.038, 19.146], [-6.966, -4.208, 20.711], [-6.975, -4.207, 17.589], [-8.557, -3.294, 19.154], [-8.55, -1.462, 20.716], [-8.56, -1.466, 17.596], [-10.142, -0.55, 19.159], [-10.135, 1.285, 20.717], [-10.144, 1.275, 17.598], [-0.633, -11.527, 19.143], [-0.637, -9.697, 20.706], [-0.626, -9.699, 17.58], [-2.217, -8.782, 19.137], [-2.22, -6.954, 20.703], [-2.211, -6.952, 17.575], [-3.801, -6.037, 19.138], [-3.804, -4.21, 20.705], [-3.798, -4.206, 17.576], [-5.385, -3.291, 19.142], [-5.387, -1.463, 20.707], [-5.385, -1.462, 17.577], [-6.97, -0.547, 19.144], [-6.971, 1.284, 20.706], [-6.971, 1.282, 17.577], [2.538, -11.527, 19.155], [2.534, -9.696, 20.717], [2.539, -9.698, 17.595], [0.952, -8.782, 19.149], [0.949, -6.953, 20.715], [0.956, -6.949, 17.595], [-0.634, -6.037, 19.148], [-0.637, -4.209, 20.716], [-0.628, -4.202, 17.597], [-2.219, -3.292, 19.149], [-2.222, -1.463, 20.716], [-2.211, -1.459, 17.597], [-3.804, -0.548, 19.147], [-3.807, 1.283, 20.712], [-3.796, 1.283, 17.591], [-0.631, -0.547, 19.16], [-0.634, 1.284, 20.723], [-0.631, 1.28, 17.598], [0.002, 0.003, 14.403], [-2.956, -1.967, 14.431], [-1.032, -4.893, 14.409], [0.896, -7.825, 14.407], [2.83, -10.765, 14.406], [-7.808, -0.985, 14.413], [-5.886, -3.929, 14.417], [-3.957, -6.874, 14.418], [-2.035, -9.814, 14.419], [-0.114, -12.754, 14.432], [-10.752, -2.951, 14.405], [-8.825, -5.903, 14.416], [-6.898, -8.84, 14.419], [-4.975, -11.777, 14.409], [-7.414, -11.274, 12.058], [2.321, -13.234, 12.058], [-0.509, -2.451, 12.058], [1.415, -5.392, 12.058], [-9.339, -8.333, 12.058], [-2.547, -12.254, 12.058], [-5.377, -1.47, 12.058], [-3.452, -4.412, 12.058], [-1.528, -7.352, 12.058], [0.396, -10.293, 12.058], [-10.244, -0.49, 12.058], [-8.32, -3.431, 12.058], [-6.396, -6.372, 12.058], [-4.471, -9.313, 12.058], [-6.905, -8.823, 9.316], [2.83, -10.784, 9.316], [0.0, 0.0, 9.316], [-10.754, -2.941, 9.316], [-8.83, -5.882, 9.316], [-2.038, -9.803, 9.316], [-0.113, -12.744, 9.316], [-2.943, -1.961, 9.316], [-1.019, -4.902, 9.316], [0.906, -7.843, 9.316], [-4.981, -11.764, 9.316], [-7.811, -0.98, 9.316], [-5.886, -3.921, 9.316], [-3.962, -6.862, 9.316], [-6.396, -6.372, 7.0], [-9.339, -8.333, 7.0], [-7.414, -11.274, 7.0], [-10.244, -0.49, 7.0], [-8.32, -3.431, 7.0], [-1.528, -7.352, 7.0], [0.396, -10.293, 7.0], [2.321, -13.234, 7.0], [-0.509, -2.451, 7.0], [1.415, -5.392, 7.0], [-4.471, -9.313, 7.0], [-2.547, -12.254, 7.0], [-5.377, -1.47, 7.0], [-3.452, -4.412, 7.0]]}, "structure_after_dft": {"cell_A": [[-12.678, 0.0, 0.0], [4.754, -13.725, 0.0], [0.0, 0.0, 27.725]], "symbols": ["W", "S", "S", "W", "S", "S", "W", "S", "S", "W", "S", "S", "W", "S", "S", "W", "S", "S", "W", "S", "S", "W", "S", "S", "W", "S", "S", "W", "S", "S", "W", "S", "S", "W", "S", "S", "W", "S", "S", "W", "S", "S", "W", "S", "S", "W", "S", "S", "W", "S", "S", "W", "S", "S", "W", "S", "S", "W", "S", "S", "Pb", "Pb", "Pb", "Pb", "Pb", "Pb", "Pb", "Pb", "Pb", "Pb", "Pb", "Pb", "Pb", "Pb", "Pb", "Pb", "Pb", "Pb", "Pb", "Pb", "Pb", "Pb", "Pb", "Pb", "Pb", "Pb", "Pb", "Pb", "Pb", "Pb", "Pb", "Pb", "Pb", "Pb", "Pb", "Pb", "Pb", "Pb", "Pb", "Pb", "Pb", "Pb", "Pb", "Pb", "Pb", "Pb", "Pb", "Pb", "Pb", "Pb", "Pb", "Pb", "Pb", "Pb", "Pb", "Pb"], "positions_A": [[-6.968, -11.526, 19.207], [-6.96, -9.693, 20.765], [-6.974, -9.702, 17.639], [-8.552, -8.78, 19.208], [-8.547, -6.948, 20.768], [-8.556, -6.956, 17.639], [-10.136, -6.034, 19.208], [-10.135, -4.204, 20.77], [-10.139, -4.208, 17.638], [-11.72, -3.288, 19.207], [-11.722, -1.459, 20.77], [-11.722, -1.46, 17.638], [-3.798, -11.525, 19.183], [-3.794, -9.694, 20.744], [-3.805, -9.696, 17.61], [-5.383, -8.78, 19.188], [-5.376, -6.948, 20.748], [-5.392, -6.952, 17.617], [-6.968, -6.035, 19.194], [-6.959, -4.203, 20.754], [-6.979, -4.209, 17.625], [-8.553, -3.291, 19.2], [-8.543, -1.458, 20.758], [-8.564, -1.466, 17.632], [-10.138, -0.547, 19.204], [-10.128, 1.287, 20.762], [-10.147, 1.278, 17.637], [-0.629, -11.525, 19.177], [-0.636, -9.698, 20.745], [-0.62, -9.691, 17.615], [-2.214, -8.78, 19.175], [-2.219, -6.953, 20.742], [-2.207, -6.947, 17.61], [-3.798, -6.035, 19.175], [-3.802, -4.208, 20.741], [-3.795, -4.204, 17.606], [-5.383, -3.29, 19.176], [-5.384, -1.462, 20.74], [-5.383, -1.46, 17.605], [-6.968, -0.545, 19.179], [-6.966, 1.285, 20.741], [-6.971, 1.284, 17.606], [2.542, -11.521, 19.201], [2.535, -9.693, 20.766], [2.544, -9.689, 17.637], [0.956, -8.777, 19.197], [0.949, -6.949, 20.763], [0.962, -6.942, 17.637], [-0.63, -6.032, 19.192], [-0.637, -4.205, 20.759], [-0.62, -4.198, 17.634], [-2.214, -3.288, 19.187], [-2.222, -1.461, 20.754], [-2.202, -1.454, 17.629], [-3.799, -0.544, 19.182], [-3.807, 1.283, 20.75], [-3.787, 1.29, 17.622], [-0.627, -0.542, 19.205], [-0.632, 1.286, 20.769], [-0.627, 1.288, 17.638], [0.001, -0.002, 14.269], [-2.959, -1.97, 14.276], [-1.035, -4.91, 14.27], [0.899, -7.847, 14.267], [2.826, -10.789, 14.266], [-7.795, -0.97, 14.269], [-5.867, -3.917, 14.272], [-3.954, -6.868, 14.277], [-2.038, -9.812, 14.28], [-0.127, -12.755, 14.28], [-10.754, -2.939, 14.27], [-8.828, -5.875, 14.273], [-6.9, -8.814, 14.272], [-4.967, -11.75, 14.269], [-7.414, -11.274, 11.975], [2.321, -13.234, 11.975], [-0.509, -2.451, 11.975], [1.415, -5.392, 11.975], [-9.339, -8.333, 11.975], [-2.547, -12.254, 11.975], [-5.377, -1.47, 11.975], [-3.452, -4.412, 11.975], [-1.528, -7.352, 11.975], [0.396, -10.293, 11.975], [-10.244, -0.49, 11.975], [-8.32, -3.431, 11.975], [-6.396, -6.372, 11.975], [-4.471, -9.313, 11.975], [-6.905, -8.823, 9.324], [2.83, -10.784, 9.324], [0.0, 0.0, 9.324], [-10.754, -2.941, 9.324], [-8.83, -5.882, 9.324], [-2.038, -9.803, 9.324], [-0.113, -12.744, 9.324], [-2.943, -1.961, 9.324], [-1.019, -4.902, 9.324], [0.906, -7.843, 9.324], [-4.981, -11.764, 9.324], [-7.811, -0.98, 9.324], [-5.886, -3.921, 9.324], [-3.962, -6.862, 9.324], [-6.396, -6.372, 7.047], [-9.339, -8.333, 7.047], [-7.414, -11.274, 7.047], [-10.244, -0.49, 7.047], [-8.32, -3.431, 7.047], [-1.528, -7.352, 7.047], [0.396, -10.293, 7.047], [2.321, -13.234, 7.047], [-0.509, -2.451, 7.047], [1.415, -5.392, 7.047], [-4.471, -9.313, 7.047], [-2.547, -12.254, 7.047], [-5.377, -1.47, 7.047], [-3.452, -4.412, 7.047]]}}, {"contact_thickness": "5 planes", "contact_strains": [0.0116, 0.0012], "area_A2": 174.0, "weight": 0.5, "values": {"electron_barrier_eV": 0.45, "hole_barrier_eV": 1.616, "work_function_of_slab_underside_eV": 3.898, "vacuum_level_change_on_adding_sheet_eV": 0.404, "rigid_work_of_separation_J_per_m2": 0.364, "spacing_between_outer_planes_A": 3.284}, "largest_force_eV_per_A": 0.006, "structure_from_learned_potential": {"cell_A": [[-12.678, 0.0, 0.0], [4.754, -13.725, 0.0], [0.0, 0.0, 30.087]], "symbols": ["W", "S", "S", "W", "S", "S", "W", "S", "S", "W", "S", "S", "W", "S", "S", "W", "S", "S", "W", "S", "S", "W", "S", "S", "W", "S", "S", "W", "S", "S", "W", "S", "S", "W", "S", "S", "W", "S", "S", "W", "S", "S", "W", "S", "S", "W", "S", "S", "W", "S", "S", "W", "S", "S", "W", "S", "S", "W", "S", "S", "Pb", "Pb", "Pb", "Pb", "Pb", "Pb", "Pb", "Pb", "Pb", "Pb", "Pb", "Pb", "Pb", "Pb", "Pb", "Pb", "Pb", "Pb", "Pb", "Pb", "Pb", "Pb", "Pb", "Pb", "Pb", "Pb", "Pb", "Pb", "Pb", "Pb", "Pb", "Pb", "Pb", "Pb", "Pb", "Pb", "Pb", "Pb", "Pb", "Pb", "Pb", "Pb", "Pb", "Pb", "Pb", "Pb", "Pb", "Pb", "Pb", "Pb", "Pb", "Pb", "Pb", "Pb", "Pb", "Pb", "Pb", "Pb", "Pb", "Pb", "Pb", "Pb", "Pb", "Pb", "Pb", "Pb", "Pb", "Pb", "Pb", "Pb"], "positions_A": [[-13.391, -15.152, 21.52], [-13.387, -13.319, 23.083], [-13.39, -13.322, 19.962], [-14.976, -12.408, 21.522], [-14.972, -10.573, 23.082], [-14.974, -10.579, 19.962], [-16.56, -9.662, 21.519], [-16.557, -7.829, 23.08], [-16.561, -7.832, 19.959], [-18.145, -6.916, 21.519], [-18.143, -5.086, 23.083], [-18.147, -5.085, 19.958], [-10.219, -15.149, 21.516], [-10.221, -13.32, 23.08], [-10.22, -13.32, 19.949], [-11.803, -12.404, 21.516], [-11.805, -10.573, 23.078], [-11.804, -10.576, 19.948], [-13.388, -9.659, 21.514], [-13.39, -7.828, 23.075], [-13.389, -7.831, 19.947], [-14.974, -6.915, 21.511], [-14.974, -5.085, 23.076], [-14.974, -5.084, 19.95], [-16.56, -4.171, 21.514], [-16.557, -2.341, 23.08], [-16.559, -2.339, 19.958], [-7.054, -15.151, 21.517], [-7.054, -13.32, 23.082], [-7.05, -13.321, 19.961], [-8.638, -12.405, 21.515], [-8.639, -10.575, 23.08], [-8.635, -10.577, 19.954], [-10.222, -9.66, 21.513], [-10.224, -7.83, 23.077], [-10.219, -7.832, 19.949], [-11.806, -6.914, 21.511], [-11.809, -5.087, 23.077], [-11.804, -5.085, 19.947], [-13.39, -4.169, 21.513], [-13.392, -2.342, 23.079], [-13.39, -2.34, 19.949], [-3.881, -15.15, 21.524], [-3.883, -13.32, 23.087], [-3.881, -13.323, 19.961], [-5.466, -12.406, 21.522], [-5.468, -10.575, 23.084], [-5.466, -10.579, 19.96], [-7.052, -9.662, 21.519], [-7.053, -7.83, 23.082], [-7.05, -7.832, 19.96], [-8.638, -6.917, 21.518], [-8.639, -5.086, 23.083], [-8.636, -5.084, 19.964], [-10.224, -4.171, 21.518], [-10.224, -2.341, 23.084], [-10.22, -2.339, 19.964], [-7.051, -4.17, 21.522], [-7.051, -2.341, 23.086], [-7.052, -2.341, 19.96], [0.004, 0.01, 16.878], [-2.954, -1.981, 16.856], [-1.026, -4.916, 16.852], [0.916, -7.858, 16.85], [2.855, -10.797, 16.87], [-7.803, -0.994, 16.83], [-5.856, -3.98, 16.85], [-3.938, -6.942, 16.869], [-2.03, -9.868, 16.869], [-0.117, -12.778, 16.857], [-10.769, -2.896, 16.874], [-8.851, -5.802, 16.855], [-6.919, -8.74, 16.844], [-4.988, -11.722, 16.833], [-7.414, -11.274, 14.43], [2.321, -13.234, 14.43], [-0.509, -2.451, 14.43], [1.415, -5.392, 14.43], [-9.339, -8.333, 14.43], [-2.547, -12.254, 14.43], [-5.377, -1.47, 14.43], [-3.452, -4.412, 14.43], [-1.528, -7.352, 14.43], [0.396, -10.293, 14.43], [-10.244, -0.49, 14.43], [-8.32, -3.431, 14.43], [-6.396, -6.372, 14.43], [-4.471, -9.313, 14.43], [-6.905, -8.823, 11.934], [2.83, -10.784, 11.934], [0.0, 0.0, 11.934], [-10.754, -2.941, 11.934], [-8.83, -5.882, 11.934], [-2.038, -9.803, 11.934], [-0.113, -12.744, 11.934], [-2.943, -1.961, 11.934], [-1.019, -4.902, 11.934], [0.906, -7.843, 11.934], [-4.981, -11.764, 11.934], [-7.811, -0.98, 11.934], [-5.886, -3.921, 11.934], [-3.962, -6.862, 11.934], [-6.396, -6.372, 9.345], [-9.339, -8.333, 9.345], [-7.414, -11.274, 9.345], [-10.244, -0.49, 9.345], [-8.32, -3.431, 9.345], [-1.528, -7.352, 9.345], [0.396, -10.293, 9.345], [2.321, -13.234, 9.345], [-0.509, -2.451, 9.345], [1.415, -5.392, 9.345], [-4.471, -9.313, 9.345], [-2.547, -12.254, 9.345], [-5.377, -1.47, 9.345], [-3.452, -4.412, 9.345], [-5.886, -3.921, 7.0], [-8.83, -5.882, 7.0], [-6.905, -8.823, 7.0], [-4.981, -11.764, 7.0], [-7.811, -0.98, 7.0], [-1.019, -4.902, 7.0], [0.906, -7.843, 7.0], [2.83, -10.784, 7.0], [0.0, 0.0, 7.0], [-10.754, -2.941, 7.0], [-3.962, -6.862, 7.0], [-2.038, -9.803, 7.0], [-0.113, -12.744, 7.0], [-2.943, -1.961, 7.0]]}, "structure_after_dft": {"cell_A": [[-12.678, 0.0, 0.0], [4.754, -13.725, 0.0], [0.0, 0.0, 30.087]], "symbols": ["W", "S", "S", "W", "S", "S", "W", "S", "S", "W", "S", "S", "W", "S", "S", "W", "S", "S", "W", "S", "S", "W", "S", "S", "W", "S", "S", "W", "S", "S", "W", "S", "S", "W", "S", "S", "W", "S", "S", "W", "S", "S", "W", "S", "S", "W", "S", "S", "W", "S", "S", "W", "S", "S", "W", "S", "S", "W", "S", "S", "Pb", "Pb", "Pb", "Pb", "Pb", "Pb", "Pb", "Pb", "Pb", "Pb", "Pb", "Pb", "Pb", "Pb", "Pb", "Pb", "Pb", "Pb", "Pb", "Pb", "Pb", "Pb", "Pb", "Pb", "Pb", "Pb", "Pb", "Pb", "Pb", "Pb", "Pb", "Pb", "Pb", "Pb", "Pb", "Pb", "Pb", "Pb", "Pb", "Pb", "Pb", "Pb", "Pb", "Pb", "Pb", "Pb", "Pb", "Pb", "Pb", "Pb", "Pb", "Pb", "Pb", "Pb", "Pb", "Pb", "Pb", "Pb", "Pb", "Pb", "Pb", "Pb", "Pb", "Pb", "Pb", "Pb", "Pb", "Pb", "Pb", "Pb"], "positions_A": [[-13.387, -15.148, 21.564], [-13.381, -13.315, 23.125], [-13.393, -13.321, 19.998], [-14.972, -12.403, 21.567], [-14.966, -10.57, 23.127], [-14.977, -10.577, 20.0], [-16.556, -9.658, 21.568], [-16.552, -7.826, 23.129], [-16.56, -7.832, 20.0], [-18.14, -6.912, 21.569], [-18.138, -5.081, 23.131], [-18.143, -5.085, 19.999], [-10.217, -15.146, 21.549], [-10.218, -13.317, 23.113], [-10.218, -13.316, 19.976], [-11.801, -12.401, 21.551], [-11.8, -10.572, 23.114], [-11.805, -10.572, 19.978], [-13.386, -9.657, 21.553], [-13.383, -7.826, 23.116], [-13.391, -7.828, 19.982], [-14.971, -6.912, 21.556], [-14.967, -5.081, 23.118], [-14.978, -5.083, 19.987], [-16.557, -4.168, 21.56], [-16.551, -2.336, 23.122], [-16.563, -2.34, 19.993], [-7.05, -15.146, 21.556], [-7.054, -13.317, 23.121], [-7.041, -13.313, 19.994], [-8.634, -12.402, 21.552], [-8.639, -10.573, 23.118], [-8.626, -10.569, 19.988], [-10.219, -9.657, 21.549], [-10.223, -7.829, 23.116], [-10.212, -7.824, 19.983], [-11.803, -6.912, 21.548], [-11.807, -5.084, 23.114], [-11.799, -5.08, 19.979], [-13.387, -4.167, 21.548], [-13.389, -2.338, 23.114], [-13.386, -2.336, 19.977], [-3.877, -15.145, 21.569], [-3.879, -13.316, 23.132], [-3.878, -13.316, 19.999], [-5.462, -12.4, 21.567], [-5.465, -10.571, 23.131], [-5.462, -10.569, 20.0], [-7.048, -9.655, 21.565], [-7.051, -7.826, 23.13], [-7.046, -7.822, 20.001], [-8.634, -6.91, 21.562], [-8.637, -5.081, 23.128], [-8.629, -5.077, 20.001], [-10.219, -4.166, 21.559], [-10.223, -2.337, 23.125], [-10.212, -2.332, 19.999], [-7.046, -4.166, 21.569], [-7.046, -2.336, 23.132], [-7.049, -2.338, 19.999], [-0.01, -0.008, 16.712], [-2.935, -1.959, 16.706], [-1.011, -4.907, 16.709], [0.905, -7.857, 16.711], [2.825, -10.798, 16.714], [-7.807, -0.979, 16.706], [-5.888, -3.924, 16.709], [-3.964, -6.861, 16.71], [-2.039, -9.8, 16.709], [-0.109, -12.737, 16.706], [-10.762, -2.938, 16.707], [-8.833, -5.873, 16.704], [-6.902, -8.811, 16.702], [-4.977, -11.758, 16.704], [-7.414, -11.274, 14.395], [2.321, -13.234, 14.395], [-0.509, -2.451, 14.395], [1.415, -5.392, 14.395], [-9.339, -8.333, 14.395], [-2.547, -12.254, 14.395], [-5.377, -1.47, 14.395], [-3.452, -4.412, 14.395], [-1.528, -7.352, 14.395], [0.396, -10.293, 14.395], [-10.244, -0.49, 14.395], [-8.32, -3.431, 14.395], [-6.396, -6.372, 14.395], [-4.471, -9.313, 14.395], [-6.905, -8.823, 11.896], [2.83, -10.784, 11.896], [0.0, 0.0, 11.896], [-10.754, -2.941, 11.896], [-8.83, -5.882, 11.896], [-2.038, -9.803, 11.896], [-0.113, -12.744, 11.896], [-2.943, -1.961, 11.896], [-1.019, -4.902, 11.896], [0.906, -7.843, 11.896], [-4.981, -11.764, 11.896], [-7.811, -0.98, 11.896], [-5.886, -3.921, 11.896], [-3.962, -6.862, 11.896], [-6.396, -6.372, 9.34], [-9.339, -8.333, 9.34], [-7.414, -11.274, 9.34], [-10.244, -0.49, 9.34], [-8.32, -3.431, 9.34], [-1.528, -7.352, 9.34], [0.396, -10.293, 9.34], [2.321, -13.234, 9.34], [-0.509, -2.451, 9.34], [1.415, -5.392, 9.34], [-4.471, -9.313, 9.34], [-2.547, -12.254, 9.34], [-5.377, -1.47, 9.34], [-3.452, -4.412, 9.34], [-5.886, -3.921, 7.062], [-8.83, -5.882, 7.062], [-6.905, -8.823, 7.062], [-4.981, -11.764, 7.062], [-7.811, -0.98, 7.062], [-1.019, -4.902, 7.062], [0.906, -7.843, 7.062], [2.83, -10.784, 7.062], [0.0, 0.0, 7.062], [-10.754, -2.941, 7.062], [-3.962, -6.862, 7.062], [-2.038, -9.803, 7.062], [-0.113, -12.744, 7.062], [-2.943, -1.961, 7.062]]}}], "run_times": ["starting structure from the learned potential PET-MAD, 2 runs (116 to 130 atoms): 37 to 58 s each on 16 vCPUs (Intel Xeon).", "r²SCAN+rVV10 relaxation in our DFT code, 2 runs (116 to 130 atoms): 319 to 1,046 s each on 60 vCPUs (AMD EPYC).", "r²SCAN+rVV10 single point in our DFT code, 2 runs (116 to 130 atoms): 191 to 205 s each on 60 vCPUs (AMD EPYC).", "r²SCAN+rVV10 single points on the whole and its two parts in our DFT code (116 atoms): 137 s on 60 vCPUs (AMD EPYC).", "r²SCAN+rVV10 single points on the whole and its two parts in our DFT code (130 atoms): 313 s on 60 vCPUs (AMD EPYC)."]}